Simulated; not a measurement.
{"formula": "KCuCo3O8", "space_group": "C2/m", "property": "magnetic ground state among collinear orders", "method": {"name": "r²SCAN+U (U = 2.3 eV on Co)", "program": "dft", "known_error": "On oxides and halides with a U in our tests, it told rightly whether a magnet has a net moment or is an antiferromagnet in 158 of 184, missed measured ordered moments by 0.3 μB on average, and gave an order to 10 of 11 that really have none. Its competing phases and elements may have used any of our builds. Put on one zero, their energies agreed within 0.13 meV per atom in nine of ten, but about one magnetic run in fifty ended in another state."}, "notes": ["The moments are spins alone, and a site's is that within a sphere whose radius is about 0.4 of its atom's shortest bond.", "A label such as Co1 counts that element's sites, in the structure's order.", "r²SCAN binds monovalent Cu in oxides too weakly against divalent Cu and the metal, by about 0.1 eV for each Cu atom in our test against measurement. So it makes Cu₂O unstable against CuO and Cu, though the real one is stable."], "caution": "Some of these results are doubtful; see the notes after them.", "values": {"magnetic_order": "ferrimagnetic", "kind_of_order_is_decided_in_this_method": false, "net_moment_μB_per_formula_unit": 1.0, "magnetisation_T": 0.066, "site_moments_μB": {"Cu": -0.94, "Co1": 0.98, "Co2": 0.98, "O1": -0.14, "O2": -0.16, "O3": -0.15}, "list_of_orders": [{"order": "spins opposed in all of the Co1–Cu pairs at 2.83 Å, none of the Co2–Co2 pairs at 2.83 Å, all of the Co2–Cu pairs at 2.83 Å and none of the Co1–Cu pairs at 6.63 Å", "energy_meV_per_magnetic_atom": 0.0}, {"order": "the ground state's order (spins opposed in all of the Co1–Cu pairs at 2.83 Å, none of the Co2–Co2 pairs at 2.83 Å, all of the Co2–Cu pairs at 2.83 Å and all of the Co1–Cu pairs at 6.63 Å)", "energy_meV_per_magnetic_atom": 0}, {"order": "spins opposed in all of the Co1–Cu pairs at 2.83 Å, all of the Co2–Co2 pairs at 2.83 Å, half of the Co2–Cu pairs at 2.83 Å and none of the Co1–Cu pairs at 6.63 Å", "energy_meV_per_magnetic_atom": 8.9}]}, "structure": {"cell": {"a": 9.799, "b": 5.65, "c": 7.212, "beta": 117}, "sites": [["K", "2a", 0, 0, 0], ["Cu", "2c", 0, 0, 0.5], ["Co", "2d", 0, 0.5, 0.5], ["Co", "4f", 0.25, 0.25, 0.5], ["O", "4i", 0.223, 0, 0.6468], ["O", "4i", 0.2827, 0, 0.3482], ["O", "8j", 0.0377, 0.2603, 0.3522]], "relaxed_in": "r²SCAN+U (U = 2.3 eV on Co)", "starting_structure": "a calculated one, made by putting other elements into a structure from the Materials Project or the Crystallography Open Database and relaxing it with the learned potential PET-OMat"}, "ground_state": {"method": "r²SCAN+U", "program": "dft", "energy_above_hull_meV_per_atom": 68}, "notes_on_the_results": {"notes": ["By their coarse meshes of k-points, the list's energies can be several meV off.", "One compound that might be among its lowest competing phases, Cu₅Co₁₉O₃₂ (structure by analogy, space group R3m, with 56 atoms in its primitive cell), went uncalculated, so the energy above the hull may be too low.", "The magnetic order is undecided, since the lowest states are too close to rank with confidence. One of them has opposed spins and no net moment, and the values are for another. Spins are opposed in all of the Co1–Cu pairs at 2.83 Å and in none of the Co2–Co2 pairs at 2.83 Å.", "This is the lowest state found from 24 collinear starts. The list's distances and energies, per Cu or Co atom, are from rougher runs with fewer k-points, on the structure relaxed from parallel spins. Some spins of a parallel start turned over by themselves, so there is no relaxed parallel state to compare with. The list leaves out further states, from +9.1 up.", "The electrons with a U may settle in several states, and this is the lowest that a search found in this cell.", "The crystal has moments on Cu, which has no U, and in our tests on such compounds the gap in r²SCAN+U was typically a third of HSE06's."]}}